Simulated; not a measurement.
{"formula": "LiAu3TiTe4", "space_group": "P-43m", "property": "Bader charges", "method": {"name": "r²SCAN+rVV10, with Bader's analysis of the density", "program": "our DFT code", "known_error": "In our tests on over 100 crystals, our DFT code's and VASP's mean charges of an element differed by 0.01 e in the median, and by about 0.3 e at most, in perchlorates, where our DFT code's match a calculation with all the electrons."}, "notes": ["A Bader charge is not an oxidation state: in a salt it's usually smaller, and in an alloy it also counts how the atoms share the space.", "Our own script averages the atoms' charges, and gives any maximum of the density on a bond between two like atoms of a non-metal or metalloid to those atoms.", "The values leave out spin–orbit coupling.", "The remaining notes are on the crystal's structure and ground state.", "Without spin–orbit coupling, a narrow gap in r²SCAN+rVV10 of a compound of Sb, Te, Hg or Tl can be too wide as well as too narrow."], "structure": {"cell": {"a": 6.298}, "sites": [["Li", "1a", 0, 0, 0], ["Au", "3c", 0, 0.5, 0.5], ["Ti", "1b", 0.5, 0.5, 0.5], ["Te", "4e", 0.2535, 0.2535, 0.2535]], "relaxed_in": "r²SCAN+rVV10", "starting_structure": "a calculated one from the Open Quantum Materials Database"}, "values": {"mean_charges_e": {"Li": 0.89, "Au": -0.37, "Ti": 1.49, "Te": -0.32}, "mean_basin_volumes_Å3": {"Li": 4.2, "Au": 28.0, "Ti": 11.7, "Te": 37.5}}, "ground_state": {"method": "r²SCAN+rVV10", "program": "our DFT code", "energy_above_hull_meV_per_atom": 63, "magnetic_order": "none"}, "run_times": {"this_property": ["Our DFT code, r²SCAN+rVV10 single point with Bader charges (9 atoms, 256 k-points): 17 s on 4 vCPUs (AMD EPYC)."]}}